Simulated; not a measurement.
{"formula": "CaRuPd2Ga4", "space_group": "R-3m", "property": "electric field gradients and quadrupole couplings", "method": {"name": "r²SCAN", "program": "our DFT code", "known_error": "In our tests on 74 crystals, 83 quadrupole couplings of various elements lay typically 10% from the measured ones, and within 25% four times in five, though small ones can be far off."}, "notes": ["The gradients are for atoms at rest. Vzz is the tensor's principal value of largest size. A coupling is the size of eQVzz/h, for the isotope's tabulated quadrupole moment Q (Stone, IAEA, INDC(NDS)-0833, 2021). A site's number counts its element's sites in the structure's order.", "The gradient at Pd is what is left of large parts that cancel. In our repeats of gradients over 0.3 × 10²¹ V/m² that passed our other checks, our DFT code's and VASP's sizes differed by over a quarter at 3 of 36 sites of Pd and 12 of 55 of Pt."], "caution": "Some of these results are doubtful; see the notes after them.", "values": {"sites": {"Ca": {"Vzz_1e21_V_per_m2": 0.8, "asymmetry": 0.0, "isotope": "43Ca", "quadrupole_coupling_size_MHz": 0.791, "highest_NQR_line_MHz": 0.169}, "Ru": {"Vzz_1e21_V_per_m2": null}, "Pd": {"Vzz_1e21_V_per_m2": -0.93, "asymmetry": 0.0, "isotope": "105Pd", "quadrupole_coupling_size_MHz": 14.8, "highest_NQR_line_MHz": 4.44}, "Ga1": {"Vzz_1e21_V_per_m2": 7.83, "asymmetry": 0.0, "Vzz_axis": "along c (towards a neighbouring Pd)", "isotope": "69Ga", "quadrupole_coupling_size_MHz": 32.4, "highest_NQR_line_MHz": 16.2}, "Ga2": {"Vzz_1e21_V_per_m2": -2.86, "asymmetry": 0.0, "Vzz_axis": "along c (towards a neighbouring Ru)", "isotope": "69Ga", "quadrupole_coupling_size_MHz": 11.8, "highest_NQR_line_MHz": 5.91}}}, "structure": {"cell": {"a": 4.216, "c": 27.046}, "sites": [["Ca", "3a", 0, 0, 0], ["Ru", "3b", 0, 0, 0.5], ["Pd", "6c", 0, 0, 0.2344], ["Ga", "6c", 0, 0, 0.1348], ["Ga", "6c", 0, 0, 0.4037]], "relaxed_in": "r²SCAN", "starting_structure": "a calculated one from the Alexandria database"}, "ground_state": {"method": "r²SCAN", "program": "our DFT code", "energy_above_hull_meV_per_atom": 96, "magnetic_order": "none"}, "notes_on_the_results": {"notes": ["In 10²¹ V/m², Vzz comes out as +0.38 (asymmetry 0.00) at Ru. That isn't given as a value, since it changes much with the k-points.", "By Löwdin's projections, Ga1's p orbital along the axis of Vzz holds 0.62 electrons, and the two across it 0.75 each on average; Ga2's p orbital along the axis of Vzz holds 0.80 electrons, and the two across it 0.73 each on average. These counts move charge from anions to cations, so they compare only between sites with like neighbours, and to about 0.03 electron. In our tests an imbalance of under 0.2 electron followed the gradient poorly.", "At Ca and Pd, a coarser mesh of k-points may change the gradient by up to a quarter, or by 0.04 × 10²¹ V/m² where it is small."]}, "run_times": {"this_property": ["Our DFT code, r²SCAN single point with electric field gradients (8 atoms, 3,267 k-points): 22 s on 16 vCPUs (Intel Xeon).", "Our DFT code, r²SCAN single point with electric field gradients (8 atoms, 1,350 k-points): 33 s on 4 vCPUs (Intel Xeon).", "Our DFT code, r²SCAN single point (8 atoms, 722 k-points): 22 s on 4 vCPUs (AMD EPYC).", "Together these used 9.5 vCPU-minutes."]}}